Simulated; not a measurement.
{"reaction": "GeMe3(NHEt) → GeMe3(NH2) + C2H4", "what": "Loss of an alkene from NHEt in (ethylamino)trimethylgermane, in the gas", "ligands": {"Me": "methyl", "NHEt": "ethylamido", "NH2": "amido"}, "about": "Each species is calculated as one uncharged molecule in vacuum, in its lowest form found, whatever its form in a real solid, liquid or vapour. Molecules are chosen to fill series, and some have never been made.", "series": ["Loss of an alkene from NHEt in MMe3(NHEt), in the gas", "Loss of an alkene from X in GeMe3X, in the gas"], "method": {"program": "The DFT code, in Gaussian basis sets, with all electrons and scalar relativity (X2C).", "structures": "Shapes, conformers and spins were searched with the learned potential OrbMol-v2. The lowest few of each spin were then relaxed in PBE0-D3(BJ), which also gave the harmonic vibrations. That used x2c-TZVPPall on C and H, and the energies' basis on other atoms.", "energies": "Single points on those structures, each with a search for lower electronic states, in x2c-TZVPPall (quadruple zeta from K on) with added diffuse functions, and with no counterpoise correction. Open shells are unrestricted, and so is a singlet where that lowers it. Each species has the spin that is lowest in ωB97M-V, which is the main method. ωB97M(2) is a double hybrid.", "CCSD(T)": "On restricted Hartree–Fock orbitals, in x2c-TZVPPall, plus MP2's change on going to x2c-QZVPPall with added diffuse functions. Hf to Hg instead have cc-pwCVTZ-PP and cc-pwCVQZ-PP, with core potentials. The valence is correlated, with any shells just under it, and the rest is frozen. It isn't extrapolated to a complete basis.", "thermal_terms": "An ideal gas at 1 bar, of rigid rotors with PBE0-D3(BJ)'s unscaled harmonic vibrations. The entropy of modes under about 100 cm⁻¹ is damped by Grimme's formula. Only one conformer counts, so entropies and free energies of floppy molecules are rough. All the methods share these terms, and the spin–orbit shift.", "charges_and_bond_orders": "Intrinsic charges and spin populations come from the DFT code's own form of intrinsic atomic orbitals, and bond orders are Wiberg–Mayer indices in similar orbitals.", "spin_orbit_coupling": "Only degenerate radicals' first-order lowering is counted, from their PBE0 orbitals, or for a free atom from the DFT code's built-in PBE atom."}, "check_against_measurements": "This kind of step is unchecked, as the check had no such case. On 16 measured enthalpies of reductive elimination (of H2, CH4, SiH4 or a halogen, mostly from groups 13 and 14), ωB97M-V is off by a mean of 11 kJ/mol (3.7%), and passes the marks that were set beforehand.", "check_of_the_search": "Of 139 random reactions that were searched again, with 2.5 times the effort and other random starts, 0 of 263 species and 2 of 32 saddles came out over 4 kJ/mol lower. The largest fall in a barrier was 41 kJ/mol (13%). The reaction enthalpies moved by a mean of 0.1 kJ/mol (0.04%). That leaves out 1 whose repeat hadn't ended.", "products_less_reactants": {"enthalpy_at_298_K_kJ_per_mol": {"ωB97M-V": 65.3, "PBE0-D3(BJ)": 79.1, "r²SCAN-D4": 69.7, "ωB97M(2)": 67.3, "CCSD(T)": 62.3}, "agreement": "The 5 values agree on its sign. They span 17 kJ/mol, or 26% of ωB97M-V's.", "its_parts_kJ_per_mol": {"ωB97M-V electronic energy": 77.0, "spin–orbit shift": 0.0, "PBE0-D3(BJ) zero-point energy": -15.1, "heating to 298 K": 3.3}, "PBE0-D3(BJ)_entropy_at_298_K_J_per_mol_K": 157, "ωB97M-V_Gibbs_energy_at_1_bar_kJ_per_mol": {"298 K": 18, "500 K": -16, "700 K": -50}, "D3(BJ)_dispersion's_part_of_PBE0's_value_kJ_per_mol": 9.9}, "barrier": {"path": "One step, in the reactant's spin, in which a hydrogen moves from the alkyl group's second carbon to the ligand's donor atom, whose bond to that group breaks. No other mechanism was searched, and one may be faster.", "search": "It's the lowest found in 24 tries with the learned potential OrbMol-v2, refined in PBE0-D3(BJ). Only the potential's own saddle, which lies close by, was followed downhill to both sides.", "check_against_measurements": "This kind of step is unchecked, as the check had no such case. A check on 9 measured activation energies (of β-hydride elimination from alkyls of B, Al and Ga, and of the decay of SiH4, Si2H6 and GeH4) missed its marks, as only 5 gave a saddle in PBE0. With ωB97M-V added for such saddles, 9 of the same cases give one, and ωB97M-V is off by a mean of 10 kJ/mol (6.3%), and most on Si2H6, whose saddle lies under its products. Its changes between like molecules are 83% off, and too few are clear for a verdict.", "from_the_separate_reactants_to_the_saddle_without_tunnelling": {"enthalpy_at_298_K_kJ_per_mol": {"ωB97M-V": 266.3, "PBE0-D3(BJ)": 259.0, "r²SCAN-D4": 255.9, "ωB97M(2)": 269.9, "CCSD(T)": 268.8}, "agreement": "The 5 values agree on its sign. They span 14 kJ/mol, or 5% of ωB97M-V's.", "its_parts_kJ_per_mol": {"ωB97M-V electronic energy": 282.8, "spin–orbit shift": 0.0, "PBE0-D3(BJ) zero-point energy": -15.8, "heating to 298 K": -0.7}, "PBE0-D3(BJ)_entropy_at_298_K_J_per_mol_K": -5, "ωB97M-V_Gibbs_energy_at_1_bar_kJ_per_mol": {"298 K": 268, "500 K": 268, "700 K": 269}, "D3(BJ)_dispersion's_part_of_PBE0's_value_kJ_per_mol": -3.0}, "saddle_in_PBE0-D3(BJ)": {"imaginary_wavenumber_cm⁻¹": 1062, "breaking": [{"bond": "C–H", "length_Å": 1.721, "order": 0.3}, {"bond": "N–C", "length_Å": 1.553, "order": 0.86}], "forming": [{"bond": "N–H", "length_Å": 1.145, "order": 0.57}], "moving_hydrogen's_intrinsic_charge_e": 0.28, "centre's_intrinsic_charge_e": 1.11, "atoms_Å": "Ge 0.000 0.000 0.000; C -1.884 0.253 -0.386; H -2.492 -0.190 0.404; H -2.138 -0.228 -1.331; H -2.127 1.313 -0.463; C 1.147 0.888 -1.290; H 1.043 0.415 -2.267; H 2.190 0.819 -0.980; H 0.879 1.941 -1.384; C 0.468 -1.858 0.267; H -0.131 -2.278 1.073; H 0.287 -2.421 -0.650; H 1.520 -1.955 0.535; C 1.272 -0.261 3.552; C 1.661 0.596 2.397; N 0.284 0.811 1.712; H 1.467 0.179 4.528; H -0.090 0.210 2.612; H 1.644 -1.284 3.503; H 2.330 0.149 1.655; H 2.047 1.587 2.646; H -0.014 1.785 1.743"}}, "rates": {"method": "Transition-state theory for this one path, with no tunnelling or recrossing. It's capped where the step or its reverse would outrun the collisions of hard spheres 5 Å across. It's the forward rate alone, in the high-pressure limit, so a small molecule at a reactor's pressure can be far slower, and a surface far faster. The rates aren't checked against measurements, and an error of 10 kJ/mol changes one 8-fold at 300 °C. The methods share their entropies, whose error can be tenfold too, and isn't in the spread.", "200 °C": {"log10_of_the_rate_per_s": {"ωB97M-V": -16.6, "PBE0-D3(BJ)": -15.8, "r²SCAN-D4": -15.5, "ωB97M(2)": -17.0, "CCSD(T)": -16.9}, "spread_across_methods_in_powers_of_ten": 1.5, "in_ωB97M-V": {"set_by": "the saddle", "ΔH_kJ_per_mol": 266, "log10_of_the_prefactor_of_exp(−ΔH/RT)_per_s": 12.8}}, "300 °C": {"log10_of_the_rate_per_s": {"ωB97M-V": -11.4, "PBE0-D3(BJ)": -10.8, "r²SCAN-D4": -10.5, "ωB97M(2)": -11.7, "CCSD(T)": -11.6}, "spread_across_methods_in_powers_of_ten": 1.3, "in_ωB97M-V": {"set_by": "the saddle", "ΔH_kJ_per_mol": 266, "log10_of_the_prefactor_of_exp(−ΔH/RT)_per_s": 12.8}}, "400 °C": {"log10_of_the_rate_per_s": {"ωB97M-V": -7.7, "PBE0-D3(BJ)": -7.2, "r²SCAN-D4": -6.9, "ωB97M(2)": -8.0, "CCSD(T)": -7.9}, "spread_across_methods_in_powers_of_ten": 1.1, "in_ωB97M-V": {"set_by": "the saddle", "ΔH_kJ_per_mol": 266, "log10_of_the_prefactor_of_exp(−ΔH/RT)_per_s": 12.9}}}, "species": [{"species": "GeMe3(NHEt)", "name": "(ethylamino)trimethylgermane", "formula": "C5H15GeN", "spin": "singlet", "starts_relaxed": {"by the learned potential": 32, "by DFT, until clearly higher": 3}, "in_PBE0-D3(BJ)": {"bonds_to_the_centre": [{"ligand": "Me", "count": 2, "distances_Å": {"Ge–C": 1.944}, "bond_order": 0.91, "relaxed_force_constant_N_per_m": 264, "ligand's_intrinsic_charge_e": -0.25}, {"ligand": "Me", "count": 1, "distances_Å": {"Ge–C": 1.955}, "bond_order": 0.86, "relaxed_force_constant_N_per_m": 249, "ligand's_intrinsic_charge_e": -0.27}, {"ligand": "NHEt", "count": 1, "distances_Å": {"Ge–N": 1.846}, "bond_order": 0.86, "relaxed_force_constant_N_per_m": 307, "ligand's_intrinsic_charge_e": -0.35}], "angles_degrees": {"C–Ge–C": [110, 111, 112], "C–Ge–N": [106, 107, 112]}, "centre's_charge_e": {"intrinsic": 1.12, "Bader": 1.76}, "dipole_moment_D": 0.77, "highest_filled_level_eV": -6.25, "orbital_gap_eV": 5.97, "zero_point_energy_kJ_per_mol": 504.9, "entropy_at_298_K_J_per_mol_K": 456, "strongest_harmonic_infrared_bands_[cm⁻¹,km/mol]": [[552, 62], [836, 148], [1154, 88], [2953, 72], [3144, 43]], "atoms_Å": "Ge 0.000 0.000 0.000; C -1.848 0.427 -0.428; H -2.522 -0.147 0.209; H -2.062 0.187 -1.470; H -2.043 1.489 -0.274; C 1.225 1.045 -1.109; H 1.107 0.780 -2.161; H 2.260 0.853 -0.822; H 1.027 2.112 -0.997; C 0.375 -1.896 -0.221; H -0.285 -2.482 0.419; H 0.218 -2.195 -1.258; H 1.408 -2.121 0.045; C 1.447 0.365 3.908; C 1.518 0.300 2.394; N 0.200 0.379 1.796; H 1.009 1.312 4.234; H 0.825 -0.443 4.296; H 2.442 0.288 4.354; H 1.967 -0.654 2.099; H 2.205 1.083 2.034; H -0.270 1.233 2.067"}}, {"species": "GeMe3(NH2)", "name": "aminotrimethylgermane", "formula": "C3H11GeN", "spin": "singlet", "starts_relaxed": {"by the learned potential": 24, "by DFT, until clearly higher": 1}, "in_PBE0-D3(BJ)": {"bonds_to_the_centre": [{"ligand": "Me", "count": 2, "distances_Å": {"Ge–C": 1.944}, "bond_order": 0.9, "relaxed_force_constant_N_per_m": 264, "ligand's_intrinsic_charge_e": -0.25}, {"ligand": "Me", "count": 1, "distances_Å": {"Ge–C": 1.955}, "bond_order": 0.86, "relaxed_force_constant_N_per_m": 250, "ligand's_intrinsic_charge_e": -0.28}, {"ligand": "NH2", "count": 1, "distances_Å": {"Ge–N": 1.85}, "bond_order": 0.88, "relaxed_force_constant_N_per_m": 302, "ligand's_intrinsic_charge_e": -0.35}], "angles_degrees": {"C–Ge–C": [110, 112], "C–Ge–N": [106, 113]}, "centre's_charge_e": {"intrinsic": 1.14, "Bader": 1.76}, "dipole_moment_D": 1.03, "highest_filled_level_eV": -6.87, "orbital_gap_eV": 6.52, "zero_point_energy_kJ_per_mol": 355.6, "entropy_at_298_K_J_per_mol_K": 394, "strongest_harmonic_infrared_bands_[cm⁻¹,km/mol]": [[563, 80], [577, 75], [605, 42], [839, 115], [3143, 43]], "atoms_Å": "Ge 0.000 0.000 0.000; C 0.368 0.158 1.902; H -0.515 -0.117 2.478; H 1.189 -0.502 2.189; H 0.649 1.181 2.154; C 1.587 0.491 -1.031; H 1.862 1.530 -0.842; H 1.399 0.374 -2.099; H 2.430 -0.144 -0.756; C -1.513 1.091 -0.546; H -2.397 0.818 0.029; H -1.299 2.149 -0.385; H -1.728 0.944 -1.606; N -0.520 -1.754 -0.271; H -0.788 -1.961 -1.224; H 0.172 -2.436 0.006"}}, {"species": "C2H4", "name": "ethylene", "formula": "C2H4", "smiles": "C=C", "spin": "singlet"}], "run_times": ["search over shapes, conformers and spins, with the learned potential OrbMol-v2, 3 runs (6 to 22 atoms): 14 to 158 s each on 4 vCPUs (AMD EPYC).", "PBE0-D3(BJ) relaxations and vibrations, in the DFT code, 2 runs (16 to 22 atoms): 92 to 289 s each on 8 vCPUs (AMD EPYC).", "single points in four functionals, with PBE0's charges and bond orders, in the DFT code, 3 runs (16 to 22 atoms): 66 to 130 s each on 8 vCPUs (AMD EPYC).", "PBE0-D3(BJ) relaxations and vibrations, in the DFT code (6 atoms): 10 s on 4 vCPUs (AMD EPYC).", "single points in four functionals, with PBE0's charges and bond orders, in the DFT code (6 atoms): 17 s on 4 vCPUs (AMD EPYC).", "CCSD(T) in a triple-zeta basis, and MP2 in a quadruple-zeta one, in the DFT code, 2 runs (22 atoms): 308 to 315 s each on 32 vCPUs (AMD EPYC, Intel Xeon).", "CCSD(T) in a triple-zeta basis, and MP2 in a quadruple-zeta one, in the DFT code (16 atoms): 72 s on 16 vCPUs (AMD EPYC).", "CCSD(T) in a triple-zeta basis, and MP2 in a quadruple-zeta one, in the DFT code (6 atoms): 5 s on 4 vCPUs (AMD EPYC).", "search for the saddle point, with the learned potential OrbMol-v2 (22 atoms): 460 s on 4 vCPUs (AMD EPYC).", "PBE0-D3(BJ) saddle search and vibrations, in the DFT code (22 atoms): 124 s on 8 vCPUs (AMD EPYC)."]}